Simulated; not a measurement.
{"formula": "Li2Ca3N6", "space_group": "Pmma", "property": "plasma frequency and Fermi velocity", "method": {"name": "r²SCAN", "program": "The DFT code and BoltzTraP2 26.3.1", "known_error": "In our tests on 28 metals, its plasma frequencies missed the measured ones by 13% in the median and were mostly too high, most of all in the magnets Fe and FeSn, at 1.7 and 2.6 times the measured."}, "notes": ["BoltzTraP2 interpolated the bands from 192 irreducible k-points. The sums over the Fermi surface are at 300 K, without spin–orbit coupling. The plasma frequency is Drude's, unscreened. All electrons are taken to have one mean free path λ, which isn't calculated. Correlations that make electrons heavier are left out.", "These are the figures of the magnetic order that is given, and can change much with that order."], "caution": "The crystal's structure or ground state is in some doubt; see the notes after the results.", "values": {"plasma_frequency_eV": 2.07, "rms_fermi_velocity_1e5_m_per_s": 2.81, "resistivity_times_mean_free_path_1e-16_ohm_m2": 36.8, "lowest_plasma_frequency_eV": 1.22, "highest_plasma_frequency_eV": 3.14, "resistivity_times_mean_free_path_along_best_axis_1e-16_ohm_m2": 17.1, "resistivity_times_mean_free_path_along_worst_axis_1e-16_ohm_m2": 87.8, "spin_polarisation_of_current_percent": 6}, "structure": {"cell": {"a": 4.778, "b": 14.042, "c": 8.1}, "sites": [["Li", "4g", 0, 0.167, 0], ["Li", "4h", 0, 0.3326, 0.5], ["Ca", "2e", 0.25, 0, 0.1801], ["Ca", "2f", 0.25, 0.5, 0.6811], ["Ca", "4k", 0.25, 0.1615, 0.6615], ["Ca", "4k", 0.25, 0.3407, 0.1583], ["N", "4k", 0.25, 0.0463, 0.8928], ["N", "4k", 0.25, 0.1738, 0.2328], ["N", "4k", 0.25, 0.2188, 0.3726], ["N", "4k", 0.25, 0.2805, 0.8738], ["N", "4k", 0.25, 0.3276, 0.7339], ["N", "4k", 0.25, 0.4539, 0.3926]], "relaxed_in": "r²SCAN", "starting_structure": "a measured one from the Crystallography Open Database"}, "ground_state": {"method": "r²SCAN", "program": "dft", "energy_above_hull_meV_per_atom": 74, "magnetic_order": "ferrimagnetic", "kind_of_order_is_decided_in_this_method": false}, "notes_on_the_results": {"notes": ["The plasma frequency is 3.14 eV along a, 1.23 along b and 1.22 along c, with a root mean square of 2.07.", "The resistivity times λ is 17.1 × 10⁻¹⁶ Ω m² along a, 85.9 along b and 87.8 along c, with a harmonic mean of 36.8.", "The mean plasma frequency is 1.51 eV for the majority spin and 1.42 eV for the minority spin, which add in squares. In these sums the two spins have 0.14 and 0.11 states per eV and atom, with root-mean-square velocities of 2.73 and 2.90 × 10⁵ m/s. With one relaxation time, the current's spin polarisation is 6%, in favour of the majority spin.", "The remaining notes are on the crystal's structure and ground state.", "The crystal's structure is within 0.1 Å of space group P6_3/mcm.", "The magnetic order is undecided, since the lowest states are too close to rank with confidence. DFT often gives a metal weak moments that the real one lacks, so this one's may not be real.", "In its magnetic order, a distortion shifts atoms by up to 0.02 Å, which is averaged out in the structure that is given."]}, "run_times": {"this_property": ["r²SCAN single point with band energies, 5 runs (44 atoms, 162 k-points, spin-polarised): from 2.4 min (bands at 36 k-points) to 8.9 min (bands at 320 k-points) on 16 vCPUs (AMD EPYC), summing to 27 min.", "BoltzTraP2, band interpolation and Boltzmann transport, 3 runs (44 atoms, 25 bands): from 3 s (36 irreducible k-points) to 4 s (192 irreducible k-points) on 4 vCPUs (AMD EPYC), summing to 10 s.", "Together these used 7.2 vCPU-hours."]}}